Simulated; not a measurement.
{"formula": "Ca2CuO3", "space_group": "Immm", "property": "sound speeds, the Debye temperature, and rough estimates of the thermal conductivity", "method": {"name": "Christoffel's equation for sound, starting from the crystal as relaxed in LDA", "program": "dft", "run_in": "LDA", "by_quantity": ["Debye temperature, longitudinal speed of sound, transverse speed of sound: LDA, from the elastic constants"], "in_general": "The elastic constants, from strained cells in the ground state's own method, give the speeds and the Debye temperature. Cahill's model gives the conductivity of a glass, and Slack's formula a rough one for the crystal, with no scattering calculated and the anharmonicity guessed from Poisson's ratio. In our test on 51 measured crystals, with r²SCAN's elastic constants, Slack's was typically off by a factor of 2.6, either way. The ground state's own program gives the stresses. Our own scripts fit the elastic constants to them, and apply the published formulas.", "caveats": ["The ground state's runs didn't search the filling of the open d or f shell, so a state of lower energy, perhaps with a gap, may have been missed."]}, "structure": {"cell": {"a": 3.181, "b": 3.727, "c": 11.866}, "sites": [["Ca", "4i", 0, 0, 0.3509], ["Cu", "2a", 0, 0, 0], ["O", "2d", 0.5, 0, 0.5], ["O", "4i", 0, 0, 0.1604]], "relaxed_in": "LDA", "starting_structure": "a measured one from the Crystallography Open Database"}, "values": {"longitudinal_sound_speed_of_a_polycrystal_in_km/s": 7.26, "shear_sound_speed_of_a_polycrystal_in_km/s": 4.09, "Debye_mean_of_the_sound_speeds_in_km/s": 4.47, "highest_sound_speed_in_any_direction_in_km/s": 8.54, "lowest_sound_speed_in_any_direction_in_km/s": 3.24, "acoustic_impedance_of_a_polycrystal_in_MRayl": 32.9, "Debye_temperature_from_the_elastic_constants_in_K": 586, "least_lattice_thermal_conductivity_at_300_K_by_Cahill's_model_in_W/(m_K)": 1.32, "lattice_thermal_conductivity_at_300_K_by_Slack's_formula_in_W/(m_K)": null}, "notes_on_the_results": {"notes": ["Sound, from the elastic constants by the DFT code's LDA: in a polycrystal 7.26 km/s lengthwise and 4.09 in shear, from a bulk modulus of 138 GPa, a shear modulus of 75.8 GPa and a density of 4.52 g/cm³. Its acoustic impedance is 32.9 MRayl.", "The three waves' speeds in km/s are 6.68, 3.40 and 3.24 along a; 8.23, 4.92 and 3.24 along b; 8.35, 4.92 and 3.40 along c. Over all directions they range from 3.24 to 8.54.", "Debye temperature: 586 K, from a mean speed of 4.47 km/s, which is over the single crystal's directions and weights the slowest waves most.", "Cahill's model gives 1.32 W/(m K) at 300 K for the conductivity that its lattice would have as a glass, which is roughly the least that it could have.", "In LDA it is a metal, whose electrons carry and scatter heat, so Slack's estimate is left out."]}, "run_times": {"this_calculation": ["LDA relaxation in a fixed cell for the elastic constants, 9 runs (12 atoms, 12×12×12 k-mesh, spin-polarised): from 56 s (3 steps) to 3.3 min (5 steps) on 16 vCPUs, summing to 21 min."]}}